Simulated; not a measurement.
{"formula": "Ag2Au3Sb", "space_group": "Cmmm", "property": "optical response and colour of a metal", "method": {"name": "r²SCAN", "program": "dft", "known_error": "In our tests on 21 metals, its reflectance near 633 nm missed the measured one by 4 percentage points in the median, but by 19 to 28 in copper, TiN and AuAl₂, and in an earlier test by 38 in VN."}, "notes": ["The spectrum is that of independent particles, without local fields or spin–orbit coupling. The free electrons' damping isn't calculated, but taken as 0.1 eV. The transitions between bands are smeared by 0.1 eV, and their lifetimes, which would smooth peaks and dips, are left out.", "A reflectance is a flat surface's at normal incidence, and the colour is that of its mirror reflection in daylight. They and ε are means over polarisations. The film is free-standing and has that mean ε, and the sunlight is AM1.5G. The sphere is far smaller than the wavelength, and a value for a range is a mean over photon energy.", "r²SCAN puts the filled d bands of Ag and Au too high, so any transitions from them begin too low, in a true metal by some tenths of an eV.", "The lowest plasmon is taken as the first energy at which ε₁ rises through zero with an ε₂ under 2, or under 5 if that zero is sharp."], "structure": {"cell": {"a": 4.207, "b": 12.994, "c": 4.107}, "sites": [["Ag", "4i", 0, 0.3287, 0], ["Au", "2c", 0.5, 0, 0.5], ["Au", "4j", 0, 0.1721, 0.5], ["Sb", "2a", 0, 0, 0]], "relaxed_in": "r²SCAN", "starting_structure": "a calculated one from the Alexandria database"}, "values": {"unscreened_plasma_energy_of_free_electrons_eV": 6.37, "least_unscreened_plasma_energy_over_polarisations_eV": 5.91, "polarisation_of_plasmon_and_onset": "along a", "lowest_plasmon_eV": null, "interband_onset_eV": null, "reflectance_percent": {"450 nm": 63, "550 nm": 68, "633 nm": 71, "650 nm": 71}, "permittivity_at_633_nm": {"ε1": -15, "ε2": 18}, "interband_ε2": {"0.5 eV": 66, "0.75 eV": 48, "1 eV": 46, "1.25 eV": 34, "1.5 eV": 25, "2 eV": 17, "3 eV": 7.6, "5 eV": 5.0}, "plasmonic_quality_−ε1/ε2_at_633_nm": 0.81, "colour_CIELAB": {"L*": 86, "a*": 0, "b*": 4, "C*": 4}, "sunlight_absorbed_by_an_opaque_piece_percent": 27, "daylight_through_a_10_nm_film_percent": 25, "width_of_hyperbolic_range_eV": 0.0, "absorption_of_a_small_sphere_in_water_um2_per_um3": {"400 to 700 nm": 19, "700 to 1350 nm": 3.3}, "mean_interband_ε2_from_800_to_2500_nm": 42}, "ground_state": {"method": "r²SCAN", "program": "dft", "energy_above_hull_meV_per_atom": 87, "magnetic_order": "none"}, "notes_on_the_results": {"notes": ["The free electrons' plasma energy is 6.37 eV (6.7 along a, 5.9 along b and 6.5 along c). The plasmon is given for light polarised along a, where the crystal conducts best. That polarisation's ε₁ first rises through zero at 8.88 eV, but with an ε₂ of 2.6 that is too damped to count as a plasmon. With such a loss a zero counts only if its width is under a fifth of its energy, and this one's width is 5.26 eV. That polarisation has no plasmon up to 23 eV.", "For light polarised along a, the ε₂ of the transitions between bands is already over 1 at 0.3 eV, the lowest energy that is looked at, so no onset is given.", "At 633 nm, depending on the polarisation, it reflects 71% along a, 72% along b and 70% along c, a contrast of 2 points.", "The absorption of a small sphere of it in water has no strong, clear peak between 0.5 and 5 eV, but rises to 91 μm² per μm³ by 5 eV. The sphere's plasmon needs ε₁ near −3.5 and a small ε₂."]}, "run_times": {"this_property": ["r²SCAN single point with independent-particle optics (6 atoms, 540 k-points, 270-point k-mesh for the optics, 91 bands, k·p interpolation between the k-points): 37 s on 4 vCPUs (AMD EPYC)."]}}